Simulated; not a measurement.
{"formula": "Hf3AlN", "space_group": "Cmcm", "property": "vacancy", "of": {"defect": "N vacancy", "charge": 0}, "method": {"name": "r²SCAN supercell, relaxed in a fixed cell", "program": "dft", "known_error": "In 25 pure metals the vacancy's energy was 0.3 eV from the measured one on average and up to 1.1 eV off; no alloy or metallic compound was checked, and of magnetic compounds only two oxides, whose O vacancies were 0.3 and 0.9 eV too high."}, "notes": ["It is in a supercell of 60 atoms that repeats every 9.9 Å.", "Its cell was run without spin, so no moment was looked for.", "In the compound the chemical potential of N is at most its element's, and wherever it is lower, the vacancy costs less by as much.", "The values leave out spin–orbit coupling."], "structure": {"cell": {"a": 3.308, "b": 11.345, "c": 8.856}, "sites": [["Hf", "4c", 0, 0.0434, 0.25], ["Hf", "8f", 0, 0.3714, 0.0421], ["Al", "4c", 0, 0.7468, 0.25], ["N", "4a", 0, 0, 0]], "relaxed_in": "r²SCAN", "starting_structure": "a calculated one from the Materials Project"}, "values": {"formation_energy_with_its_atom_put_in_its_element_eV": 4.65, "the_same_with_no_atom_moved_eV": 4.77, "element_as": "N₂ molecules", "change_of_net_moment_muB": null}, "ground_state": {"method": "r²SCAN", "program": "dft", "energy_above_hull_meV_per_atom": 0, "magnetic_order": "none"}, "notes_on_the_results": {"notes": ["Relaxing moves the nearest atoms: 6 Hf by 0.03 Å outwards on average.", "A learned potential (PET-OMat) gave DFT its first guess, and found no other low minimum by pushing the atoms around this vacancy."]}, "run_times": {"this_property": ["The learned potential PET-OMat, relaxations of a supercell with a vacancy (59 atoms, 1 defect position): 30 s on 16 vCPUs (AMD EPYC).", "r²SCAN relaxation in a fixed cell, 2 runs (16 k-points): 40 s (60 atoms, 4 steps) and 53 s (59 atoms, 5 steps) on 16 vCPUs (AMD EPYC).", "r²SCAN single point, 2 runs (10 atoms): 7 s (96 k-points) and 23 s (864 k-points) on 4 vCPUs (AMD EPYC 9R45).", "r²SCAN single point, 2 runs (59 atoms): 53 s (16 k-points) and 2.6 min (144 k-points) on 16 vCPUs.", "Together these used 91 vCPU-minutes.", "Its runs, timed or not, include those on the perfect crystal, but not any shared ones behind its element's energy."]}}